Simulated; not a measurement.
{"formula": "AuPaCl6", "space_group": "P-1", "property": "band gap", "method": {"name": "HSE06, without phonons or spin–orbit coupling, but for the values that name the coupling", "program": "dft", "known_error": "In our three tests on gaps that end in an empty f level, HSE06 without spin–orbit coupling lay 0 to 1.1 eV above the measured optical gap."}, "notes": ["The change that spin–orbit coupling makes to the gap is from HSE06 made self-consistent with it.", "Coordinates of k are in the reciprocal axes of the conventional cell.", "The remaining notes are on the crystal's structure and ground state.", "Few compounds of Pa have been made, so a missing competing phase is likelier than usual."], "caution": "The crystal's structure or ground state is in some doubt; see the notes after the results.", "structure": {"cell": {"a": 6.275, "b": 6.549, "c": 6.328, "alpha": 69.75, "beta": 79.59, "gamma": 67.22}, "sites": [["Au", "1a", 0, 0, 0], ["Pa", "1e", 0.5, 0.5, 0], ["Cl", "2i", 0.1672, 0.4182, 0.2557], ["Cl", "2i", 0.2231, 0.8776, 0.7067], ["Cl", "2i", 0.5285, 0.7341, 0.2292]], "relaxed_in": "r²SCAN+rVV10", "starting_structure": "a calculated one from the Alexandria database"}, "values": {"band_gap_eV": 3.24, "gap_type": "direct", "valence_top_at": "zone-boundary point k = (0.5, 0.5, 0.5)", "conduction_bottom_at": "zone-boundary point k = (0.5, 0.5, 0.5)", "least_direct_gap_eV": 3.24, "band_gap_with_spin_orbit_eV": 2.97, "least_direct_gap_with_spin_orbit_eV": 2.97}, "ground_state": {"method": "r²SCAN+rVV10", "program": "dft", "energy_above_hull_meV_per_atom": 24, "band_gap_eV": 2.04, "band_gap_with_spin_orbit_eV": 1.76, "magnetic_order": "none"}, "notes_on_the_results": {"notes": ["The remaining notes are on the crystal's structure and ground state.", "The crystal's relaxation moved far from the starting structure."]}, "run_times": {"this_property": ["HSE06 single point with band energies, 2 runs (8 atoms): 57 s (3×3×3 k-mesh, bands at 2 k-points) and 1.9 min (48 k-points, bands at 4 k-points) on 16 vCPUs (Intel Xeon).", "HSE06+SOC single point with band energies (8 atoms, 3×3×3 k-mesh, bands at 2 k-points): 5.8 min on 16 vCPUs (Intel Xeon).", "Together these used 2.3 vCPU-hours."]}}